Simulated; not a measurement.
{"formula": "Ca2BiAs2", "space_group": "P4/mbm", "property": "relaxed structure and formation energy", "method": {"name": "r²SCAN+rVV10", "program": "dft"}, "notes": ["A learned potential took the relaxation's first steps, and DFT finished it. No distortion of lower symmetry was looked for, except any that an order of spins or orbitals brings, so the crystal may be unstable against one.", "The hull is built from a list of measured and predicted phases of these elements, in the same method. Most of those were relaxed by a learned potential and then loosely by DFT, which in a few left the potential's cell as it was.", "Without spin–orbit coupling, which lowers free atoms of Tl, Pb, Bi and Po, the cohesive energy is too high.", "The states at the Fermi level are averaged over about 0.1 eV.", "The formation energy is relative to fcc Ca, rhombohedral Bi and grey As.", "Our list of phases has no other structure of this formula, so none was compared."], "structure": {"cell": {"a": 7.987, "c": 3.976}, "sites": [["Ca", "4g", 0.1459, 0.6459, 0], ["Bi", "2b", 0, 0, 0.5], ["As", "4h", 0.3398, 0.8398, 0.5]], "relaxed_in": "r²SCAN+rVV10", "before_relaxation": {"source": "a calculated one from the Alexandria database", "space_group": "P4/mbm", "cell": {"a": 8.059, "c": 4.034}, "sites": [["Ca", "4g", 0.1484, 0.6484, 0], ["Bi", "2b", 0, 0, 0.5], ["As", "4h", 0.3429, 0.8429, 0.5]]}}, "values": {"formation_energy_eV_per_atom": -0.945, "energy_above_hull_meV_per_atom": 89, "cohesive_energy_eV_per_atom": 3.56, "band_gap_eV": 0.0, "states_at_fermi_level_per_eV_per_atom": 0.29, "unenhanced_sommerfeld_coefficient_mJ_per_K2_per_mol_of_atoms": 0.68, "density_g_per_cm3": 5.75, "volume_Å3_per_atom": 25.36, "magnetic_order": "none", "formation_energy_with_spin_orbit_eV_per_atom": -0.924, "band_gap_with_spin_orbit_eV": 0.0, "states_at_fermi_level_with_spin_orbit_per_eV_per_atom": 0.33, "dimensions_of_bonding": 3, "is_polar": false, "nearest_neighbours_Å": {"Ca–As": 2.96, "Bi–As": 3.0}, "neighbours": {"Ca": "6 As (2 at 2.96 and 4 at 3.15 Å), 1 Ca at 3.30 Å and 4 Bi at 3.65 Å [CaAs₆ trigonal prism]", "Bi": "4 As at 3.00 Å and 8 Ca at 3.65 Å", "As": "6 Ca (2 at 2.96 and 4 at 3.15 Å) and 2 Bi at 3.00 Å"}, "shortest_distances_of_other_pairs_Å": {"Bi–Bi": 3.98}, "lowest_mixture_of_other_formulas": [{"formula": "CaAs", "space_group": "P-62m", "share_of_atoms": 0.8, "formation_energy_eV_per_atom": -1.292, "structure_is_from": "the Materials Project"}, {"formula": "Bi", "share_of_atoms": 0.2}], "energy_above_that_mixture_meV_per_atom": 89}, "notes_on_the_results": {"notes": ["The values with spin–orbit coupling rest on a further run, with no atom moved. All the others leave it out. In our tests on four compounds of Pb, formation energies lay 0.12 eV per atom below measured enthalpies on average without the coupling, and 0.03 below with it. The coupling's change in the states at the Fermi level is only rough, above all near a band's edge, since its tetrahedra aren't corrected for the bands' curvature.", "Through its 6 As, Ca shares faces with 3 Ca, edges with 6 Ca and 4 Bi, and corners with 8 Ca (Ca–As–Ca 148°) and 4 Bi. Through its 4 As, Bi shares edges with 8 Ca, and corners with 8 Ca and 4 Bi (Bi–As–Bi 140°).", "No moments survive from a start with parallel spins."], "on_the_method": {"known_error": "On compounds with a large volume per atom in our tests, it missed measured formation enthalpies by 0.06 eV per atom and volumes by 1.7% on average. Its competing phases and elements may have used any of our builds. Put on one zero, their energies agreed within 0.13 meV per atom in nine of ten, but about one magnetic run in fifty ended in another state."}}, "run_times": {"relaxation_and_ground_state": ["The learned potential PET-MAD, first guess at the structure, which DFT may not use (10 atoms): 13 s on 4 vCPUs (AMD EPYC).", "r²SCAN+rVV10 single point, 4 runs (10 atoms): from 10 s (160 k-points, light settings) to 22 s (350 k-points) on 4 vCPUs (AMD EPYC), summing to 62 s.", "r²SCAN+rVV10 relaxation, 2 runs (10 atoms): 10 s (160 k-points, 5 steps) and 12 s (350 k-points, 4 steps) on 16 vCPUs (AMD EPYC).", "r²SCAN+rVV10 single point with band energies (10 atoms, 180 k-points, bands at 109 k-points): 13 s on 16 vCPUs (AMD EPYC).", "r²SCAN+rVV10 single point with density of states (10 atoms, 108 k-points, 864-point k-mesh for the density of states): 11 s on 16 vCPUs (AMD EPYC).", "r²SCAN+rVV10+SOC single point with density of states (10 atoms, 108 k-points, 864-point k-mesh for the density of states): 38 s on 16 vCPUs (AMD EPYC).", "Together these used 27 vCPU-minutes."]}}